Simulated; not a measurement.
{"formula": "IrS2", "space_group": "Pnma", "property": "a structure, formation energy and energy above competing phases from up to four learned potentials", "method": {"name": "a look by learned potentials, starting from the crystal as relaxed in r²SCAN", "program": "UPET 0.3.1; MACE 0.3.16; ASE 3.30", "run_in": "the learned potential PET-MAD", "as_run": ["Learned potentials relaxed the crystal again, with its symmetry kept, so the structure and all values here come from their relaxations and not from DFT's. They give no moments and no gap. This is PET-MAD's structure."], "in_general": "Up to four learned potentials, and not DFT, relax the crystal, its elements and its likeliest competing phases: PET-MAD 1.6 and PET-OMATPES, which learned r²SCAN, and PET-OMat and MACE-MPA-0, which learned PBE. The first that suits it gives the values. None has dispersion or tells magnetic orders apart. For nine in ten dense, nonmagnetic crystals, volume was within 1% of r²SCAN's, and energy above competing phases within 25 meV per atom. ASE relaxes each structure, and our own scripts compare their energies. A gas is taken as a solid, with a fixed correction to r²SCAN's gas in the potentials that learned that functional."}, "notes": ["potential | learned from | space group | volume (Å³ per atom) | formation energy (eV per atom) | height above the lowest mixture (meV per atom) | height above the formula's lowest other listed structure (meV per atom)", "Fixed settings of the potentials' relaxations of a crystal and its competing phases, unless a run says otherwise: BFGS moves the atoms and the cell together, in steps of up to 0.15 Å, until the forces are under 0.003 eV/Å or ten energies in a row lie within 0.04 meV per atom. It stops after 300 steps, or fewer in a cell of over 20 atoms, and has then settled only if its energy moved by under 2 meV per atom in the last fifth of those steps."], "structure": {"cell": {"a": 19.947, "b": 3.58, "c": 5.655}, "sites": [["Ir", "4c", 0.0773, 0.25, 0.0733], ["Ir", "4c", 0.3039, 0.25, 0.0588], ["S", "4c", 0.1236, 0.25, 0.4531], ["S", "4c", 0.2633, 0.25, 0.6793], ["S", "4c", 0.3591, 0.25, 0.4366], ["S", "4c", 0.4914, 0.25, 0.7232]], "relaxed_in": "r²SCAN", "starting_structure": "a measured one from the Crystallography Open Database"}, "values": {"volume_in_a_learned_potential_at_its_own_relaxed_structure_in_Å³_per_atom": 16.91, "formation_energy_in_a_learned_potential_at_its_own_relaxed_structures_in_eV_per_atom": -0.506, "energy_above_competing_phases_in_a_learned_potential_at_its_own_relaxed_structures_in_meV_per_atom": -34}, "notes_on_the_results": {"notes": ["Learned potentials relaxed the crystal again, with its symmetry kept, so the structure and all values here come from their relaxations and not from DFT's. They give no moments and no gap. This is PET-MAD's structure.", "Relaxed IrS₂: space group Pnma, 24 atoms in the primitive cell, 16.91 Å³ per atom, 8.39 g/cm³", "{\"group\": \"Pnma\", \"cell\": {\"a\": 19.966, \"b\": 3.607, \"c\": 5.634}, \"sites\": [[\"Ir\", \"4c\", 0.0771, 0.25, 0.0816], [\"Ir\", \"4c\", 0.3033, 0.25, 0.0713], [\"S\", \"4c\", 0.1255, 0.25, 0.4613], [\"S\", \"4c\", 0.2631, 0.25, 0.6896], [\"S\", \"4c\", 0.3588, 0.25, 0.4498], [\"S\", \"4c\", 0.4925, 0.25, 0.7213]]}", "Neighbours: Ir1 has 6 S at 2.33 to 2.41 Å [IrS₆ octahedron, angles 80 to 101°]. Ir2 has 6 S at 2.30 to 2.40 Å [IrS₆ octahedron, angles 80 to 101°]. S1 has 3 Ir (1 at 2.35 and 2 at 2.38 Å). S2 has 3 Ir (1 at 2.30 and 2 at 2.34 Å) and 1 S at 2.34 Å. S3 has 3 Ir (2 at 2.33 and 1 at 2.40 Å) and 1 S at 2.34 Å. S4 has 3 Ir (1 at 2.40 and 2 at 2.41 Å). The shortest Ir–Ir distance is 3.61 Å.", "PET-MAD | r²SCAN | Pnma | 16.91 | −0.506 | −34 | −24", "PET-OMATPES | r²SCAN | Pnma | 16.83 | −0.470 | −23 | −35", "PET-OMat | PBE | Pnma | 17.13 | −0.384 | −44 | −41", "MACE-MPA-0 | PBE | Pnma | 17.38 | −0.355 | −51 | −26", "Each potential's energies are on its own scale. It relaxed the elements too, and the listed phases that were likeliest to compete: 4 compounds of other formulas and one other structure of this formula. In PET-MAD the energy above these competing phases is −34 meV per atom, which is the height above the mixture.", "In PET-MAD and PET-OMATPES, the lowest mixture is 52% Ir₃S₈ (from the Materials Project, space group R-3) and 48% Ir₂S₃ (from the Materials Project, space group Pbcn), by atoms. In PET-OMat and MACE-MPA-0, it is 52% Ir₃S₈ (from the Materials Project, space group R-3) and 48% Ir₂S₃ (from the Materials Project, space group R-3c), by atoms. In each potential, the formula's lowest other listed structure is IrS₂ (structure by analogy, space group C2/m).", "Relaxing the crystal took 18 steps in PET-MAD, 17 steps in PET-OMATPES (from PET-MAD's result), 17 steps in PET-OMat and 19 steps in MACE-MPA-0."]}, "run_times": {"this_calculation": ["The learned potentials MACE-MPA-0, PET-MAD, PET-OMat and PET-OMATPES, relaxation in each, 10 runs: from 22 s (1 atom) to 1.9 min (32 atoms) on 4 vCPUs (AMD EPYC), summing to 6.4 min."]}}